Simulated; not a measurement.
{"formula": "Ca3WO6", "space_group": "P2_1/c", "property": "electric field gradients and quadrupole couplings", "method": {"name": "r²SCAN", "program": "dft", "known_error": "In our tests on 74 crystals, 83 quadrupole couplings of various elements lay typically 10% from the measured ones, and within 25% four times in five, though small ones can be far off."}, "notes": ["The gradients are for atoms at rest. Vzz is the tensor's principal value of largest size. A coupling is the size of eQVzz/h, for the isotope's tabulated quadrupole moment Q (Stone, IAEA, INDC(NDS)-0833, 2021). A site's number counts its element's sites in the structure's order.", "Spin–orbit coupling is left out, which can move the gradients at and beside W. In our tests it moved some heavy elements' by next to nothing, and Bi's in Bi₂Se₃ by over half.", "We haven't compared a gradient at W with measurement, so the known error doesn't cover it.", "The remaining notes are on the crystal's structure and ground state.", "A real form can lie above another if it is made at high pressure or temperature. DFT can also misrank two forms, as r²SCAN puts rutile above anatase, and hcp Co above bcc.", "In a wide-gap oxide of Ti, V, Nb, Ta, Mo or W, the gap in r²SCAN is typically 0 to 15% below the measured edge of absorption, by our tests."], "caution": "Some of these results are doubtful; see the notes after them.", "structure": {"cell": {"a": 5.527, "b": 5.814, "c": 9.692, "beta": 124.47}, "sites": [["Ca", "2a", 0, 0, 0], ["Ca", "4e", 0.2265, 0.0585, 0.7431], ["W", "2d", 0.5, 0, 0.5], ["O", "4e", 0.1658, 0.1754, 0.4497], ["O", "4e", 0.2609, 0.7251, 0.4279], ["O", "4e", 0.3911, 0.0546, 0.2753]], "relaxed_in": "r²SCAN", "starting_structure": "a measured one from the Crystallography Open Database"}, "values": {"sites": {"Ca1": {"Vzz_1e21_V_per_m2": -1.7, "asymmetry": 0.59, "isotope": "43Ca", "quadrupole_coupling_size_MHz": 1.68, "highest_NQR_line_MHz": 0.346}, "Ca2": {"Vzz_1e21_V_per_m2": -2.78, "asymmetry": 0.76, "isotope": "43Ca", "quadrupole_coupling_size_MHz": 2.74, "highest_NQR_line_MHz": 0.552}, "W": {"Vzz_1e21_V_per_m2": -5.64, "asymmetry": 0.78}, "O1": {"Vzz_1e21_V_per_m2": 1.14, "asymmetry": 0.96, "Vzz_axis": "at 80° to its shortest bond (to W)", "isotope": "17O", "quadrupole_coupling_size_MHz": 0.708, "highest_NQR_line_MHz": 0.188}, "O2": {"Vzz_1e21_V_per_m2": -1.62, "asymmetry": 0.24, "Vzz_axis": "at 88° to its shortest bond (to W)", "isotope": "17O", "quadrupole_coupling_size_MHz": 1.0, "highest_NQR_line_MHz": 0.298}, "O3": {"Vzz_1e21_V_per_m2": 1.04, "asymmetry": 0.65, "Vzz_axis": "towards a neighbouring W", "isotope": "17O", "quadrupole_coupling_size_MHz": 0.642, "highest_NQR_line_MHz": 0.18}}}, "ground_state": {"method": "r²SCAN", "program": "dft", "energy_above_hull_meV_per_atom": 8, "magnetic_order": "none"}, "notes_on_the_results": {"notes": ["By Löwdin's projections, O1's p orbital along the axis of Vzz holds 1.66 electrons, and the two across it 1.66 each on average; O2's p orbital along the axis of Vzz holds 1.69 electrons, and the two across it 1.65 each on average; O3's p orbital along the axis of Vzz holds 1.64 electrons, and the two across it 1.68 each on average. These counts move charge from anions to cations, so they compare only between sites with like neighbours, and to about 0.03 electron. So small an imbalance says little about the gradient.", "Where the asymmetry is near 1, Vzz's sign and axis say little.", "The remaining notes are on the crystal's structure and ground state.", "The crystal lies 8 meV per atom above another structure of this formula, one from the Materials Project in space group R-3."]}, "run_times": {"this_property": ["r²SCAN single point with electric field gradients (20 atoms, 150 k-points): 9 s on 16 vCPUs (AMD EPYC).", "r²SCAN single point (20 atoms, 150 k-points): 9 s on 16 vCPUs (AMD EPYC).", "Together these used 4.8 vCPU-minutes."]}}